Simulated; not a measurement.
{"formula": "Cu17Mg7O24", "space_group": "Pmm2", "property": "orbital make-up of the electronic states", "method": {"name": "r²SCAN+U (U = 3 eV on Cu), with Löwdin's projections of the states", "program": "our DFT code", "known_error": "In our tests on eleven compounds of Cr to Ni, VASP's U, which acts on other orbitals than our DFT code's, gave the d states 1 to 9 points more of the valence edge, in one made the lowest empty state another band's, and moved the d states' centre up by up to 0.4 eV and the anion's p down by up to 0.6 in the five where those were compared, while another choice of orbitals often changes a share by 10 to 60% of itself."}, "notes": ["Our DFT code projects the states on free atoms' orbitals, made orthogonal by Löwdin's method, and our own script averages over energy, so counts and shares are approximate.", "A shell's centre is the mean energy of the middle 80% of its filled states, over all its element's atoms, and its marks are the means around their 10% and 90% points. Its count includes its share of the bonds, so a formally empty shell has one too.", "What a shell has below the lowest energy that is counted, as in the 2s bands of N, O and F, is left out, so its count can be short.", "Energies are from the valence-band top, and states are counted down to −12 eV. A shell may have gaps between its marks, so its centre is a mean and needn't be a level. Weight in a distant band can pull a mark far out, and the centre too.", "The U lowers the filled states of the shell that it acts on and raises the empty ones, so these figures depend on its size.", "The shares of the highest filled and the lowest empty state are means over any states that are degenerate with them. Those within 0.3 eV can differ, since a flatter band nearby can outweigh that state.", "The rest of the states lies in shells that aren't named, such as most elements' outer s, or in no orbital, as between the atoms. Most metals' empty p shells aren't projected on, so their neighbours' counts and shares take in part of that weight.", "The remaining notes are on the crystal's structure and ground state.", "In our tests on ten oxides and oxychlorides of divalent Cu, the gap in r²SCAN with a U missed measured ones by 0.4 eV on average, and was from 1.0 too narrow to 0.4 too wide.", "r²SCAN+U can choose the wrong magnetic order, or give one to a crystal that really has none."], "caution": "The crystal's structure or ground state is in some doubt; see the notes after the results.", "values": {"filled_shells": {"Cu 3d": {"electrons_per_atom": 9.2, "centre_eV": -3.79, "lower_mark_eV": -6.0, "upper_mark_eV": -1.8}, "O 2p": {"electrons_per_atom": 5.3, "centre_eV": -3.38, "lower_mark_eV": -6.2, "upper_mark_eV": -1.1}}, "shares_within_0.3_eV_of_the_valence_band_top_percent": {"O 2p": 65, "Cu 3d": 31, "the rest": 3}, "shares_within_0.3_eV_of_the_conduction_band_bottom_percent": {"Cu 3d": 70, "O 2p": 23, "the rest": 7}, "shares_of_the_highest_filled_state_percent": {"O 2p": 67, "Cu 3d": 30, "the rest": 2}, "shares_of_the_lowest_empty_state_percent": {"Cu 3d": 70, "O 2p": 19, "the rest": 11}, "other_spins_edge_below_the_valence_band_top_eV": 0.33, "other_spins_edge_above_the_conduction_band_bottom_eV": 0.35, "top_and_bottom_have_opposite_spins": false}, "structure": {"cell": {"a": 7.983, "b": 9.368, "c": 6.37}, "sites": [["Cu", "1a", 0, 0, 0], ["Cu", "2g", 0, 0.3369, 0.0987], ["Cu", "2g", 0, 0.3368, 0.5932], ["Cu", "2h", 0.5, 0.3361, 0.0983], ["Cu", "2h", 0.5, 0.3364, 0.6009], ["Cu", "4i", 0.248, 0.1642, 0.7726], ["Cu", "4i", 0.2498, 0.1642, 0.2739], ["Mg", "1a", 0, 0, 0.499], ["Mg", "1c", 0.5, 0, 0.5007], ["Mg", "1c", 0.5, 0, 1.0007], ["Mg", "2f", 0.2497, 0.5, 0.8707], ["Mg", "2f", 0.2507, 0.5, 0.3702], ["O", "1b", 0, 0.5, 0.4115], ["O", "1b", 0, 0.5, 0.9143], ["O", "1d", 0.5, 0.5, 0.4162], ["O", "1d", 0.5, 0.5, 0.9153], ["O", "2e", 0.2423, 0, 0.9571], ["O", "2e", 0.2504, 0, 0.4564], ["O", "2g", 0, 0.1566, 0.7377], ["O", "2g", 0, 0.1593, 0.2554], ["O", "2h", 0.5, 0.1529, 0.2434], ["O", "2h", 0.5, 0.1525, 0.7487], ["O", "4i", 0.2509, 0.3462, 0.6259], ["O", "4i", 0.2504, 0.3459, 0.1255]], "relaxed_in": "r²SCAN+U (U = 3 eV on Cu)", "starting_structure": "a calculated one from the Materials Project"}, "ground_state": {"method": "r²SCAN+U", "program": "our DFT code", "energy_above_hull_meV_per_atom": 27, "magnetic_order": "ferrimagnetic"}, "notes_on_the_results": {"notes": ["The remaining notes are on the crystal's structure and ground state.", "The electrons with a U may settle in several states, and this is the lowest that a search found in this cell."]}, "run_times": {"this_property": ["Our DFT code, r²SCAN+U single point with density of states (48 atoms, 48 k-points, 378-point k-mesh for the density of states, spin-polarised): 16 min on 16 vCPUs (AMD EPYC)."]}}